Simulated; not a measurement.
{"formula": "CoCl2·2H2O", "space_group": "C2/m", "property": "orbital make-up of the electronic states", "method": {"name": "r²SCAN+U+rVV10 (U = 2.3 eV on Co), with Löwdin's projections of the states", "program": "our DFT code", "known_error": "In our tests on eleven compounds of Cr to Ni, VASP's U, which acts on other orbitals than our DFT code's, gave the d states 1 to 9 points more of the valence edge, in one made the lowest empty state another band's, and moved the d states' centre up by up to 0.4 eV and the anion's p down by up to 0.6 in the five where those were compared, while another choice of orbitals often changes a share by 10 to 60% of itself."}, "notes": ["Our DFT code projects the states on free atoms' orbitals, made orthogonal by Löwdin's method, and our own script averages over energy, so counts and shares are approximate.", "A shell's centre is the mean energy of the middle 80% of its filled states, over all its element's atoms, and its marks are the means around their 10% and 90% points. Its count includes its share of the bonds, so a formally empty shell has one too.", "What a shell has below the lowest energy that is counted, as in the 2s bands of N, O and F, is left out, so its count can be short.", "Energies are from the valence-band top, and states are counted down to −12 eV. A shell may have gaps between its marks, so its centre is a mean and needn't be a level. Weight in a distant band can pull a mark far out, and the centre too.", "The U lowers the filled states of the shell that it acts on and raises the empty ones, so these figures depend on its size.", "The shares of the highest filled and the lowest empty state are means over any states that are degenerate with them. Those within 0.3 eV can differ, since a flatter band nearby can outweigh that state.", "The rest of the states lies in shells that aren't named, such as most elements' outer s, or in no orbital, as between the atoms. Most metals' empty p shells aren't projected on, so their neighbours' counts and shares take in part of that weight.", "The remaining notes are on the crystal's structure and ground state.", "In our tests on oxides, the gap in r²SCAN with a U missed measured ones by 0.5 eV on average, and was about as often too wide as too narrow.", "r²SCAN+U+rVV10 can choose the wrong magnetic order, or give one to a crystal that really has none."], "caution": "The crystal's structure or ground state is in some doubt; see the notes after the results.", "values": {"filled_shells": {"Co 3d": {"electrons_per_atom": 7.2, "centre_eV": -2.49, "lower_mark_eV": -4.8, "upper_mark_eV": -0.4}, "O 2p": {"electrons_per_atom": 5.1, "centre_eV": -4.77, "lower_mark_eV": -8.0, "upper_mark_eV": -1.4}, "H 1s": {"electrons_per_atom": 0.4, "centre_eV": -7.55, "lower_mark_eV": -8.1, "upper_mark_eV": -3.8}, "Cl 3p": {"electrons_per_atom": 5.6, "centre_eV": -1.87, "lower_mark_eV": -3.8, "upper_mark_eV": -0.6}}, "shares_within_0.3_eV_of_the_valence_band_top_percent": {"Cl 3p": 51, "Co 3d": 46, "O 2p": 3, "the rest": 1}, "shares_within_0.3_eV_of_the_conduction_band_bottom_percent": {"Co 3d": 95, "O 2p": 3, "Cl 3p": 1, "the rest": 1}, "shares_of_the_highest_filled_state_percent": {"Cl 3p": 81, "Co 3d": 18, "O 2p": 1}, "shares_of_the_lowest_empty_state_percent": {"Co 3d": 93, "O 2p": 3, "Cl 3p": 2, "H 1s": 1, "the rest": 2}}, "structure": {"cell": {"a": 7.231, "b": 8.457, "c": 3.51, "beta": 97.61}, "sites": [["Co", "2a", 0, 0, 0], ["O", "4g", 0, 0.2395, 0], ["H", "8j", 0.09, 0.3074, 0.1532], ["Cl", "4i", 0.2419, 0, 0.5619]], "relaxed_in": "r²SCAN+U+rVV10 (U = 2.3 eV on Co)", "starting_structure": "a measured one from the Crystallography Open Database"}, "ground_state": {"method": "r²SCAN+U+rVV10", "program": "our DFT code", "energy_above_hull_meV_per_atom": 2, "magnetic_order": "antiferromagnetic"}, "notes_on_the_results": {"notes": ["The remaining notes are on the crystal's structure and ground state.", "The electrons with a U may settle in several states, and this is the lowest that a search found in this cell."]}, "run_times": {"this_property": ["Our DFT code, r²SCAN+U+rVV10 single point with density of states (18 atoms, 84 k-points, 896-point k-mesh for the density of states, spin-polarised): 30 s on 16 vCPUs (AMD EPYC)."]}}